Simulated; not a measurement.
{"formula": "ZrVF6", "space_group": "Fm-3m", "property": "Bader charges", "method": {"name": "r²SCAN+U (U = 1 eV on V), with Bader's analysis of the density", "program": "our DFT code", "known_error": "In our tests on over 100 crystals, our DFT code's and VASP's mean charges of an element differed by 0.01 e in the median, and by about 0.3 e at most, in perchlorates, where our DFT code's match a calculation with all the electrons."}, "notes": ["A Bader charge is not an oxidation state: in a salt it's usually smaller, and in an alloy it also counts how the atoms share the space.", "Our own script averages the atoms' charges, and gives any maximum of the density on a bond between two like atoms of a non-metal or metalloid to those atoms.", "The remaining notes are on the crystal's structure and ground state.", "In our tests on five chlorides and bromides, the gap in r²SCAN with a U was up to 1.5 eV too narrow. We have tested no fluoride, whose gap may be several eV too narrow.", "r²SCAN+U can choose the wrong magnetic order, or give one to a crystal that really has none."], "structure": {"cell": {"a": 8.162}, "sites": [["Zr", "4a", 0, 0, 0], ["V", "4b", 0.5, 0.5, 0.5], ["F", "24e", 0.2467, 0, 0]], "relaxed_in": "r²SCAN+U (U = 1 eV on V)", "starting_structure": "a measured one from the Crystallography Open Database"}, "values": {"mean_charges_e": {"Zr": 2.89, "V": 1.7, "F": -0.76}, "mean_basin_volumes_Å3": {"Zr": 9.9, "V": 10.4, "F": 16.6}}, "ground_state": {"method": "r²SCAN+U", "program": "our DFT code", "energy_above_hull_meV_per_atom": 2, "magnetic_order": "antiferromagnetic"}, "notes_on_the_results": {"notes": ["The basins leave out 12% of the cell, where the density is under 0.001 electrons per bohr³."]}, "run_times": {"this_property": ["Our DFT code, r²SCAN+U single point with Bader charges (16 atoms, 216 k-points, spin-polarised): 17 s on 16 vCPUs (AMD EPYC)."]}}